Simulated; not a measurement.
{"formula": "CaTi4(PO4)6", "space_group": "R-3", "property": "surface energy and band edges", "of": {"face": "(1 0 -1 4)", "termination": "O, with Ti2O3 at 0.27 Å, O at 0.55 Å and PO at 0.77 Å beneath it as cut"}, "method": {"name": "r²SCAN on a slab, with HSE06 for the band edges that are marked so", "program": "dft", "known_error": "In our tests on ten faces, ionisation energies were on average 0.4 eV off in HSE06 and 0.8 in r²SCAN, and up to 1.1 and 1.7 too low (MgO), and seven faces' affinities 0.3 and 0.4 eV off on average, and up to 0.9 and 1.2; the surface energy is untested."}, "notes": ["The band edges are the crystal's own, and leave out the face's states in the gap.", "The cut parts a slightly buckled plane of atoms, and a face that ends in the whole plane can have very different values.", "The cut breaks 7.8 Ti–O (1.91 to 2.02 Å) and 2.0 Ca–O (2.43 Å) bonds per nm², for the two new faces together.", "The slab is bare and stoichiometric. A learned potential (PET-OMat) chose its cut and starting positions, from which r²SCAN relaxed it, with its middle held. A reconstruction may have been missed.", "The remaining notes are on the crystal's structure and ground state.", "In a wide-gap oxide of Ti, V, Nb, Ta, Mo or W, the gap in r²SCAN is typically 0 to 15% below the measured edge of absorption, by our tests."], "structure": {"cell": {"a": 8.402, "c": 22.045}, "sites": [["Ca", "3a", 0, 0, 0], ["Ti", "6c", 0, 0, 0.1479], ["Ti", "6c", 0, 0, 0.3583], ["P", "18f", 0.0055, 0.2873, 0.7477], ["O", "18f", 0.0015, 0.812, 0.1929], ["O", "18f", -0.0089, 0.8171, 0.9135], ["O", "18f", 0.0666, 0.2134, 0.6949], ["O", "18f", 0.0672, 0.2165, 0.4047]], "relaxed_in": "r²SCAN", "starting_structure": "a calculated one from the Materials Project", "slab": {"atoms": 175, "thickness_A": 22.0, "surface_cell": {"a": 8.4, "b": 12.17, "gamma": 90.0}}}, "values": {"surface_energy_J_per_m2": 0.95, "ionisation_energy_eV": 7.87, "electron_affinity_eV": 4.54, "ionisation_energy_hse06_eV": 8.71, "electron_affinity_hse06_eV": 4.06, "gap_at_face_eV": 2.53, "filled_surface_states_above_valence_top_eV": 0.63, "empty_surface_states_below_conduction_bottom_eV": 0.18, "tensile_surface_stress_averaged_over_directions_N_per_m": 0.5, "outer_atoms_move_out_from_slab_middle_A": {"O": 0.0}}, "ground_state": {"method": "r²SCAN", "program": "dft", "energy_above_hull_meV_per_atom": 0, "magnetic_order": "none"}, "run_times": {"this_property": ["The learned potential PET-OMat, first guess at the structure, which DFT may not use (35 atoms): 9 s on 4 vCPUs (Intel Xeon).", "The learned potential PET-OMat, screening and relaxations of candidate slabs, 4 runs: from 2.5 min (at most 128 atoms, 1 face) to 12 min (at most 128 atoms, 9 faces) on 16 vCPUs (AMD EPYC), summing to 31 min.", "r²SCAN relaxation in a fixed cell, 7 runs (4 k-points, cell with vacuum): from 22 s (70 atoms, 10 steps) to 2.2 min (175 atoms, 7 steps) on 16 vCPUs (AMD EPYC), summing to 6.3 min.", "r²SCAN single point, 12 runs: from 7 s (70 atoms, 4 k-points, cell with vacuum) to 6.0 min (105 atoms, 49 k-points, cell with vacuum) on 16 vCPUs (AMD EPYC), summing to 13 min.", "r²SCAN single point, 4 runs: from 28 s (70 atoms, 4 k-points, cell with vacuum) to 34 s (35 atoms, 36 k-points) on 4 vCPUs (AMD EPYC), summing to 2.0 min.", "r²SCAN single point with band energies, 3 runs (cell with vacuum): from 37 s (105 atoms, 9 k-points, bands at 8 k-points) to 3.3 min (175 atoms, 6 k-points, bands at 17 k-points) on 16 vCPUs (AMD EPYC), summing to 4.5 min.", "r²SCAN single point with band energies (35 atoms, 16 k-points, bands at 1 k-point): 8 s on 4 vCPUs (AMD EPYC).", "HSE06 single point with band energies (35 atoms, 16 k-points, bands at 1 k-point): 29 s on 16 vCPUs (AMD EPYC).", "HSE06 single point, 3 runs (cell with vacuum): from 43 s (70 atoms, 4 k-points) to 2.0 min (105 atoms, 2 k-points) on 16 vCPUs (AMD EPYC), summing to 3.5 min.", "Together these used 16 vCPU-hours.", "These runs were for 5 cuts of its faces together."]}}